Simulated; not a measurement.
{"formula": "Mn2Pt4Cu3", "space_group": "C2/m", "property": "altermagnetism and spin splitting", "method": {"name": "r²SCAN", "program": "dft", "known_error": "Its classing of a given order agreed with a second analysis for all 137 antiferromagnets in our tests, so it is as sure as the calculated order and structure."}, "notes": ["The values leave out spin–orbit coupling.", "The remaining notes are on the crystal's structure and ground state.", "r²SCAN can give a metal moments that are too large, or that the real one lacks, and can choose the wrong order."], "values": {"is_altermagnet": false, "largest_spin_moment_within_a_sphere_μB": 3.98}, "structure": {"cell": {"a": 8.367, "b": 3.87, "c": 8.061, "beta": 107.08}, "sites": [["Mn", "4i", 0.3286, 0, 0.7763], ["Pt", "4i", 0.011, 0, 0.3374], ["Pt", "4i", 0.3353, 0, 0.1126], ["Cu", "2a", 0, 0, 0], ["Cu", "4i", 0.3383, 0, 0.4485]], "relaxed_in": "r²SCAN", "starting_structure": "a calculated one from the Alexandria database"}, "ground_state": {"method": "r²SCAN", "program": "dft", "energy_above_hull_meV_per_atom": 33, "magnetic_order": "antiferromagnetic"}, "notes_on_the_results": {"notes": ["In the calculated order, spins are parallel out to 3.89 Å, and opposed in all of the Mn–Mn pairs at 4.61 Å and in none at 4.68 Å. The real crystal's pattern can be another.", "It isn't an altermagnet, since a translation takes one spin's atoms to the other's, which makes the two spins' bands the same at every k-point. None of the orders that were searched is one."]}}